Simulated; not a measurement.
{"formula": "InSbSe", "space_group": "Cm", "property": "orbital make-up of the electronic states", "method": {"name": "r²SCAN+rVV10, with Löwdin's projections of the states", "program": "our DFT code", "known_error": "In our tests on 61 crystals, our DFT code and VASP agreed within 0.05 eV on a centre and 1 point on a share nine times in ten, but another choice of orbitals often changes a share by 10 to 60% of itself, and typically moves a centre by 0.1 eV, or by 0.3 for an early metal's d and 0.7 for a metal's p."}, "notes": ["Our DFT code projects the states on free atoms' orbitals, made orthogonal by Löwdin's method, and our own script averages over energy, so counts and shares are approximate.", "A shell's centre is the mean energy of the middle 80% of its filled states, over all its element's atoms, and its marks are the means around their 10% and 90% points. Its count includes its share of the bonds, so a formally empty shell has one too.", "Energies are from the valence-band top, and states are counted down to −17 eV. A shell may have gaps between its marks, so its centre is a mean and needn't be a level. Weight in a distant band can pull a mark far out, and the centre too.", "The shares of the highest filled and the lowest empty state are means over any states that are degenerate with them. Those within 0.3 eV can differ, since a flatter band nearby can outweigh that state.", "The rest of the states lies in shells that aren't named, such as most elements' outer s, or in no orbital, as between the atoms.", "These states are calculated without spin–orbit coupling, which would split In 5p, Sb 5p and Se 4p.", "The remaining notes are on the crystal's structure and ground state.", "Without spin–orbit coupling, a narrow gap in r²SCAN+rVV10 of a compound of Sb, Te, Hg or Tl can be too wide as well as too narrow."], "structure": {"cell": {"a": 12.872, "b": 4.129, "c": 7.381, "beta": 115.65}, "sites": [["In", "2a", 0, 0, 0], ["In", "2a", 0.2273, 0, 0.6477], ["Sb", "2a", 0.2315, 0, 0.0343], ["Sb", "2a", 0.8854, 0, 0.2563], ["Se", "2a", 0.4497, 0, 0.7414], ["Se", "2a", 0.6363, 0, 0.4209]], "relaxed_in": "r²SCAN+rVV10", "starting_structure": "a calculated one from the Alexandria database"}, "values": {"filled_shells": {"In 5s": {"electrons_per_atom": 1.1, "centre_eV": -5.61, "lower_mark_eV": -10.9, "upper_mark_eV": -2.3}, "In 5p": {"electrons_per_atom": 1.6, "centre_eV": null, "lower_mark_eV": null, "upper_mark_eV": -1.2}, "Sb 5s": {"electrons_per_atom": 1.7, "centre_eV": -8.9, "lower_mark_eV": -11.0, "upper_mark_eV": -3.9}, "Sb 5p": {"electrons_per_atom": 3.2, "centre_eV": -2.61, "lower_mark_eV": -6.7, "upper_mark_eV": -0.9}, "Se 4p": {"electrons_per_atom": 4.5, "centre_eV": -2.49, "lower_mark_eV": -5.3, "upper_mark_eV": -0.8}}, "shares_within_0.3_eV_of_the_valence_band_top_percent": {"Se 4p": 47, "Sb 5p": 36, "In 5p": 6, "In 5s": 4, "Sb 5s": 4, "the rest": 2}, "shares_within_0.3_eV_of_the_conduction_band_bottom_percent": {"Sb 5p": 27, "In 5s": 26, "Se 4p": 17, "Sb 5s": 11, "In 5p": 10, "the rest": 9}, "shares_of_the_highest_filled_state_percent": {"Se 4p": 42, "Sb 5p": 37, "In 5p": 8, "In 5s": 6, "Sb 5s": 5, "the rest": 3}, "shares_of_the_lowest_empty_state_percent": {"Sb 5p": 27, "In 5s": 24, "Se 4p": 17, "Sb 5s": 12, "In 5p": 9, "the rest": 11}}, "ground_state": {"method": "r²SCAN+rVV10", "program": "our DFT code", "energy_above_hull_meV_per_atom": 31, "magnetic_order": "none"}, "notes_on_the_results": {"notes": ["Part of In 5p lies far down, among the s bands, which pull its lower mark down to −12.6 eV, and can pull its centre too, which comes out at −4.75 eV, so neither is given as a value."]}, "run_times": {"this_property": ["Our DFT code, r²SCAN+rVV10 single point with density of states (6 atoms, 196 k-points, 1,764-point k-mesh for the density of states): 51 s on 16 vCPUs (AMD EPYC)."]}}